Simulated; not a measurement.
{"formula": "Ga4GeSb2Te", "space_group": "I-42m", "property": "Raman spectrum", "method": {"name": "harmonic modes at Γ, from force constants by displacements in r²SCAN+rVV10, and Born charges and Raman tensors by perturbation theory in r²SCAN, with Placzek's formula for a powder's areas at 532 nm and 300 K, off resonance", "program": "The DFT code, with our own scripts for the modes, their symmetries and their areas", "known_error": "In our tests on 40 insulators, half of 110 measured Raman lines were met within 1.4%, and nine in ten within 7%."}, "notes": ["Strongest means of largest area. Widths aren't calculated, and a narrow line may stand taller.", "Only a few kinds of bond are examined in naming a mode's motion, so it may also stretch others.", "Polar modes are given at their transverse frequencies, with only the Raman area that is scattered within about 15 cm⁻¹ of those. Their longitudinal and oblique waves scatter at other frequencies, and are left out of the lines, the total and the shares.", "The values leave out spin–orbit coupling.", "The remaining notes are on the crystal's structure and ground state.", "The ground state's two gaps alone don't show whether spin–orbit coupling has inverted the bands.", "Without spin–orbit coupling, a narrow gap in r²SCAN+rVV10 of a compound of Sb, Te, Hg or Tl can be too wide as well as too narrow.", "With spin–orbit coupling a gap in r²SCAN+rVV10 is usually too narrow, unless the bands are inverted, so it needn't be nearer the real one than the gap without."], "caution": "Some of these results are doubtful; see the notes after them.", "structure": {"cell": {"a": 6.022, "c": 12.047}, "sites": [["Ga", "8i", 0.228, 0.228, 0.1223], ["Ge", "2a", 0, 0, 0], ["Sb", "4d", 0, 0.5, 0.25], ["Te", "2b", 0, 0, 0.5]], "relaxed_in": "r²SCAN+rVV10", "starting_structure": "a calculated one, made by putting other elements into a structure from the Materials Project or the Crystallography Open Database and relaxing it with the learned potential PET-OMat"}, "values": {"lines_allowed_by_symmetry": 14, "strongest_line_cm-1": null, "strongest_line_percent_of_area": null, "strongest_line_efficiency_1e-9_per_cm_per_sr": null, "total_efficiency_1e-9_per_cm_per_sr": null, "lines": [{"frequency_cm-1": 57, "symmetry": "E", "area_percent_of_strongest": null, "kinetic_energy_and_motion": "Ga 48%, Sb 26%, Te 20%"}, {"frequency_cm-1": 82, "symmetry": "E", "area_percent_of_strongest": null, "kinetic_energy_and_motion": "Ga 52%, Sb 33%"}, {"frequency_cm-1": 83, "symmetry": "B1", "area_percent_of_strongest": null, "kinetic_energy_and_motion": "Sb 61%, Ga 39%"}, {"frequency_cm-1": 89, "symmetry": "B2", "area_percent_of_strongest": null, "kinetic_energy_and_motion": "Ga 44%, Te 34%, Ge 21%"}, {"frequency_cm-1": 138, "symmetry": "E", "area_percent_of_strongest": null, "kinetic_energy_and_motion": "Te 49%, Sb 21%, Ge 16%"}, {"frequency_cm-1": 148, "symmetry": "B2", "area_percent_of_strongest": null, "kinetic_energy_and_motion": "Te 47%, Ga 32%, Sb 15%"}, {"frequency_cm-1": 167, "symmetry": "A1", "area_percent_of_strongest": null, "kinetic_energy_and_motion": "Ga 100%"}, {"frequency_cm-1": 181, "symmetry": "E", "area_percent_of_strongest": null, "kinetic_energy_and_motion": "Sb 43%, Ga 39%"}, {"frequency_cm-1": 190, "symmetry": "B2", "area_percent_of_strongest": null, "kinetic_energy_and_motion": "Sb 47%, Ga 37%"}, {"frequency_cm-1": 212, "symmetry": "B1", "area_percent_of_strongest": null, "kinetic_energy_and_motion": "Ga 61%, Sb 39%"}, {"frequency_cm-1": 220, "symmetry": "A1", "area_percent_of_strongest": null, "kinetic_energy_and_motion": "Ga 100%"}, {"frequency_cm-1": 220, "symmetry": "E", "area_percent_of_strongest": null, "kinetic_energy_and_motion": "Ga 60%, Sb 39%"}, {"frequency_cm-1": 262, "symmetry": "E", "area_percent_of_strongest": null, "kinetic_energy_and_motion": "Ga 49%, Ge 45%; stretches Ga–Ge"}, {"frequency_cm-1": 275, "symmetry": "B2", "area_percent_of_strongest": null, "kinetic_energy_and_motion": "Ge 49%, Ga 48%; stretches Ga–Ge"}], "optical_modes_by_where_symmetry_allows_them": {"Raman": "2A1 + 2B1", "Raman and infrared": "4B2 + 6E", "neither Raman nor infrared": "A2"}, "mean_electronic_permittivity": 14.49}, "ground_state": {"method": "r²SCAN+rVV10", "program": "dft", "energy_above_hull_meV_per_atom": 5, "magnetic_order": "none"}, "notes_on_the_results": {"notes": ["In r²SCAN+rVV10 the least direct gap is only 0.56 eV, under our limit of 0.7 eV, below which a response of third order depends strongly on the gap, and may not be converged. So the lines' areas are unsettled, and nothing that rests on them counts as a value.", "By the unsettled areas, the line of largest area, at 262 cm⁻¹ and of symmetry E, has an efficiency of 10263 × 10⁻⁹ per cm and steradian, and 27% of the area of all the transverse lines. Together, they have 37725 × 10⁻⁹ per cm and steradian.", "The line at 167 cm⁻¹ is 78% as strong as the strongest, so the calculation's error could make them change places.", "With a least direct gap of only 0.56 eV in r²SCAN+rVV10, the Raman strengths are rough, and in our test a gap of 1.2 eV gave ZnO the wrong strongest line. They grow fast as a gap narrows, so any error in the gap shows in them, and a laser of 2.33 eV that is near the real gap, or above it, gives other strengths, by resonance.", "A separate calculation of its harmonic spectrum, by frozen waves, found no imaginary mode at its own wavevectors."]}, "run_times": {"this_property": ["r²SCAN+rVV10 finite-difference Γ-point phonons with their ground state (8 atoms, 200 k-points): 7.4 min on 4 vCPUs (Intel Xeon Platinum 8488C).", "r²SCAN DFPT permittivity and Born charges with their ground state (8 atoms, 200 k-points, further k-points of its own for the field's response): 1.9 min on 4 vCPUs (AMD EPYC 9R05).", "r²SCAN DFPT Raman tensors and χ⁽²⁾ with their ground state (8 atoms, 4×4×4 k-mesh, 9×9×9 k-mesh for the density and further k-points of its own for the field's response): 32 min on 16 vCPUs (AMD EPYC).", "Together these used 9.1 vCPU-hours."]}}